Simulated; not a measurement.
{"formula": "Ti4Co7Ge6", "space_group": "Im-3m", "property": "optical response and colour of a metal", "method": {"name": "r²SCAN", "program": "dft", "known_error": "In our tests on 21 metals, its reflectance near 633 nm missed the measured one by 4 percentage points in the median, but by 19 to 28 in copper, TiN and AuAl₂, and in an earlier test by 38 in VN."}, "notes": ["The spectrum is that of independent particles, without local fields or spin–orbit coupling. The free electrons' damping isn't calculated, but taken as 0.1 eV. The transitions between bands are smeared by 0.1 eV, and their lifetimes, which would smooth peaks and dips, are left out.", "A reflectance is a flat surface's at normal incidence, and the colour is that of its mirror reflection in daylight. They and ε are means over polarisations. The film is free-standing and has that mean ε, and the sunlight is AM1.5G. The sphere is far smaller than the wavelength, and a value for a range is a mean over photon energy.", "These are the figures of the magnetic order that is given, and can change much with that order. The plasma energy and colour can be far off if the moments are false. Its magnetic order, with its orbitals, has less symmetry than the structure, and so adds to any difference between polarisations. Domains, or warmth, would average that part out.", "The lowest plasmon is taken as the first energy at which ε₁ rises through zero with an ε₂ under 2, or under 5 if that zero is sharp. The strongest peak of energy loss can lie far higher. Over 8 eV ε₁ often grazes zero, so the plasmon can be many eV wide, and another zero could have counted. Its energy hasn't been tested against measurement.", "The remaining notes are on the crystal's structure and ground state.", "r²SCAN puts the magnetic metals Cr, Fe and Co too low in energy beside many of their compounds, so one that has been made can seem unstable, most of all where that element is among its competing phases.", "r²SCAN can give a metal moments that are too large, or that the real one lacks, and can choose the wrong order."], "caution": "The crystal's structure or ground state is in some doubt; see the notes after the results.", "values": {"unscreened_plasma_energy_of_free_electrons_eV": 1.19, "lowest_plasmon_eV": 19.17, "interband_onset_eV": null, "reflectance_percent": {"450 nm": 52, "550 nm": 55, "633 nm": 55, "650 nm": 55}, "permittivity_at_633_nm": {"ε1": 6.5, "ε2": 26}, "interband_ε2": {"0.5 eV": 19, "0.75 eV": 27, "1 eV": 31, "1.25 eV": 42, "1.5 eV": 35, "2 eV": 26, "3 eV": 21, "5 eV": 9.5}, "colour_CIELAB": {"L*": 79, "a*": -1, "b*": 2, "C*": 2}, "sunlight_absorbed_by_an_opaque_piece_percent": 44, "daylight_through_a_10_nm_film_percent": 17, "width_of_hyperbolic_range_eV": null, "absorption_of_a_small_sphere_in_water_um2_per_um3": {"400 to 700 nm": 11, "700 to 1350 nm": 2.8}, "mean_interband_ε2_from_800_to_2500_nm": 32}, "structure": {"cell": {"a": 7.613}, "sites": [["Ti", "8c", 0.25, 0.25, 0.25], ["Co", "2a", 0, 0, 0], ["Co", "12d", 0.25, 0, 0.5], ["Ge", "12e", 0.3117, 0, 0]], "relaxed_in": "r²SCAN", "starting_structure": "a calculated one from the Materials Project"}, "ground_state": {"method": "r²SCAN", "program": "dft", "energy_above_hull_meV_per_atom": 30, "magnetic_order": "ferrimagnetic"}, "notes_on_the_results": {"notes": ["The mean ε₁ first rises through zero at 0.13 eV, but with an ε₂ of 76 that is too damped to count as a plasmon. The lowest zero that is sharp, or has little loss, is the plasmon at 19.17 eV.", "Up to 8 eV, the mean ε₂ of the transitions between bands has local peaks of 43 at 1.2 eV and 9.0 at 6.7 eV. It is already over 1 at 0.3 eV, the lowest energy that is looked at, so no onset is given. A clear window, in which it stays under 1 just above the plasmon, is looked for only where the plasmon lies under 5 eV.", "At 633 nm, depending on the polarisation, the reflectance runs from 53 to 56%, a contrast of 2 points by the unrounded values.", "The absorption of a small sphere of it in water has no strong, clear peak between 0.5 and 5 eV, but rises to 55 μm² per μm³ by 5 eV. The sphere's plasmon needs ε₁ near −3.5 and a small ε₂.", "From 3.60 eV to 3.75 eV, ε₁ is negative for one polarisation and positive for another, and that is the widest of several such stretches. But to count as hyperbolic it has to be larger in size than ε₂ in both, and no such range is 0.05 eV wide. Within that stretch it comes nearest at 3.68 eV, where ε is −0.35 + 14i along a and 0.37 + 14i along c.", "The order of its spins splits polarisations that the structure makes alike, so its contrast between polarisations and any hyperbolic range may owe something to that order, and aren't given as values.", "The remaining notes are on the crystal's structure and ground state.", "In its magnetic order, a distortion strains the crystal by up to 0.3% and shifts atoms by up to 0.02 Å, which is averaged out in the structure that is given."]}, "run_times": {"this_property": ["r²SCAN single point with independent-particle optics (17 atoms, 500 k-points, 125 empty bands, spin-polarised): 65 min on 16 vCPUs (AMD EPYC)."]}}